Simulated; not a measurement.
{"formula": "P2N6H10S", "space_group": "P2_1/c", "property": "point defect", "of": {"defect": "S on N's site", "site_is_one_of": [["N", "4e", 0.0125, 0.5631, 0.2424], ["N", "4e", 0.0803, 0.2203, 0.0761], ["N", "4e", 0.1689, 0.6159, 0.6813], ["N", "4e", 0.2995, 0.5895, 0.1267], ["N", "4e", 0.339, 0.6026, 0.523], ["N", "4e", 0.4389, 0.6881, 0.8076]]}, "method": {"name": "HSE06 supercell at one k-point, with the atoms held where r²SCAN+rVV10 left them after a search in PBEsol, and corrected for its size", "program": "VASP 6.6.1, with our DFT code for the band gap and the permittivities, and pydefect 0.10.1 for the correction", "known_error": "This sort of defect wasn't checked systematically, but donors' levels deeper than 0.1 eV were 0.3 eV from measured ones on average, and anion vacancies' 0.5 eV; it binds localised holes less deeply than our study in r²SCAN, by up to 2 eV in the widest gaps."}, "notes": ["Charges from +1 to −1 were calculated, in a supercell of 152 atoms whose images lie 11.7 Å apart. There, at one mean-value k-point, away from Γ, VASP relaxed 15 defect structures with PBEsol, and then, with r²SCAN+rVV10, the best at each charge that the defect held. A relaxation stops, often at its first step in the second functional, once it is predicted to gain under 4 meV more in the first or 8 meV in the second, and that gain is counted. One that runs out of steps may have up to 50 meV left. The size correction (after Kumagai and Oba) uses a static permittivity of 4.4 to 6.3 by axis. Of the six sites that N has, only three were calculated.", "Only the nearest neighbours are listed, so longer bonds may be left out.", "The remaining notes are on the crystal's structure and ground state.", "In a crystal of molecules, the gap in r²SCAN+rVV10 was typically 35 to 45% narrower than by G₀W₀ in our tests."], "caution": "Some of these results are doubtful; see the notes after them.", "values": {"host_band_gap_eV": 5.65, "stable_charges": [1, -1], "transition_levels": [{"charges": "+1/-1", "above_valence_band_eV": 2.78, "below_conduction_band_eV": 2.87}]}, "structure": {"cell": {"a": 9.954, "b": 7.555, "c": 9.862, "beta": 107.38}, "sites": [["P", "4e", 0.1345, 0.0851, 0.2152], ["P", "4e", 0.3074, 0.6985, 0.6583], ["N", "4e", 0.0125, 0.5631, 0.2424], ["N", "4e", 0.0803, 0.2203, 0.0761], ["N", "4e", 0.1689, 0.6159, 0.6813], ["N", "4e", 0.2995, 0.5895, 0.1267], ["N", "4e", 0.339, 0.6026, 0.523], ["N", "4e", 0.4389, 0.6881, 0.8076], ["H", "4e", -0.0053, 0.1758, -0.0031], ["H", "4e", 0.0186, 0.0389, 0.6769], ["H", "4e", 0.0581, 0.6766, 0.2208], ["H", "4e", 0.1569, 0.242, 0.5329], ["H", "4e", 0.2691, 0.542, 0.0261], ["H", "4e", 0.263, 0.5242, 0.4601], ["H", "4e", 0.2971, 0.4998, 0.2027], ["H", "4e", 0.3993, 0.6631, 0.4693], ["H", "4e", 0.4516, 0.5649, 0.8517], ["H", "4e", 0.4687, 0.2347, 0.7032], ["S", "4e", 0.2975, 0.2078, 0.3538]], "relaxed_in": "r²SCAN+rVV10", "starting_structure": "a calculated one from the Materials Project"}, "ground_state": {"method": "r²SCAN+rVV10", "program": "our DFT code", "energy_above_hull_meV_per_atom": 0, "magnetic_order": "none"}, "notes_on_the_results": {"notes": ["VASP then ran HSE06 on four of the defect's structures and on the perfect cell, with the atoms held. Those are the states that were stable in r²SCAN or might become so, and the hybrid hasn't tested any other charge. The valence-band top is the perfect cell's highest level, moved by r²SCAN's step from its k-point to the true top, and the gap of 5.7 eV is HSE06's by our DFT code.", "As the Fermi level rises through the gap, the defect's charge goes from +1 to −1. (+1/−1) lies 2.78 eV above the valence-band top and 2.87 eV below the conduction-band bottom. It takes more than one electron at once (negative U), and there the charge 0 lies 0.20 eV higher.", "Counting from the valence-band top, the study from r²SCAN+rVV10's energies, in the same gap, has (+1/0) unsettled at 2.33 eV; (0/−1) at 3.01 eV. That study's energy at a charge of 0 isn't plain r²SCAN's, whose self-interaction tends to spread a carrier. The trapped hole's energy is taken from its orbital, as calculated in the same structure without that carrier.", "At a charge of +1, it has 2 P at 2.06 to 2.12 Å and 2 H at 2.15 to 2.19 Å, where N had 2 P at 1.60 Å and 2 H at 2.02 to 2.06 Å. At a charge of −1, it has 1 P at 1.96 Å and 2 H at 2.07 to 2.35 Å, where N had 2 P at 1.60 Å and 1 H at 2.02 Å (of which 1 P is now 3.00 Å away), and lies 1.2 Å off the site, and 2 H atoms have moved 1.2 to 1.3 Å away from the defect's site.", "With self-interaction taken out, the study in r²SCAN traps a hole 3.01 eV from the valence-band top, at a charge of 0. Methods can differ by half an eV or more on such a carrier, even on one structure.", "It didn't settle on every site, so a lower one may have been missed.", "HSE06 often makes so wide a gap too narrow, by a few tenths of an eV or, in the widest, by over 2 eV, so levels may lie further from one edge or both than is given, and one just inside the true gap may be missed."]}, "run_times": {"this_property": ["Our DFT code, r²SCAN single point, 2 runs (76 atoms): 9 s (18 k-points) and 29 s (60 k-points) on 16 vCPUs (Intel Xeon).", "Our DFT code, r²SCAN single point with band energies, 3 runs (76 atoms): from 8 s (18 k-points, bands at 5 k-points) to 42 s (18 k-points, bands at 68 k-points) on 16 vCPUs, summing to 73 s.", "Our DFT code, HSE06 single point (76 atoms, 8 k-points): 89 s on 32 vCPUs (Intel Xeon).", "Our DFT code, r²SCAN DFPT Γ-point phonons, permittivity and Born charges with their ground state (76 atoms, 18 k-points, further k-points of its own for the field's response): 4.8 min on 16 vCPUs (Intel Xeon).", "pydefect, finite-size charge corrections, 24 runs: 2 to 4 s each on 4 vCPUs, summing to 57 s.", "Its runs, timed or not, include those on the perfect crystal, and the semilocal search for the defect's structures."]}}